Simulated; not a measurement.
{"formula": "VNi5In", "space_group": "P4/mmm", "property": "Bader charges", "method": {"name": "r²SCAN, with Bader's analysis of the density", "program": "our DFT code", "known_error": "In our tests on over 100 crystals, our DFT code's and VASP's mean charges of an element differed by 0.01 e in the median, and by about 0.3 e at most, in perchlorates, where our DFT code's match a calculation with all the electrons."}, "notes": ["A Bader charge is not an oxidation state: in a salt it's usually smaller, and in an alloy it also counts how the atoms share the space.", "Our own script averages the atoms' charges, and gives any maximum of the density on a bond between two like atoms of a non-metal or metalloid to those atoms.", "Electrons between the atoms, as in an electride, count as an atom's unless the density has a maximum there."], "structure": {"cell": {"a": 3.517, "c": 7.326}, "sites": [["V", "1a", 0, 0, 0], ["Ni", "1c", 0.5, 0.5, 0], ["Ni", "4i", 0, 0.5, 0.2308], ["In", "1d", 0.5, 0.5, 0.5]], "relaxed_in": "r²SCAN", "starting_structure": "a calculated one from the Alexandria database"}, "values": {"mean_charges_e": {"V": 1.16, "Ni": -0.3, "In": 0.36}, "mean_basin_volumes_Å3": {"V": 8.9, "Ni": 12.5, "In": 19.4}}, "ground_state": {"method": "r²SCAN", "program": "our DFT code", "energy_above_hull_meV_per_atom": 99, "magnetic_order": "none"}, "run_times": {"this_property": ["Our DFT code, r²SCAN single point with Bader charges (7 atoms, 968 k-points): 17 s on 4 vCPUs (AMD EPYC)."]}}